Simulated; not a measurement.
{"subject": "Diffusion of Al along the coincidence interface of Ru(0001) with β-Si3N4(0001)", "series": ["Solutes and the host's own atoms diffusing along the coincidence interface of Ru(0001) with β-Si3N4(0001), in which the moving element changes", "Diffusion of Al along interfaces of Ru (hcp), in which the liner or cap changes"], "method": "Plane-wave PAW r²SCAN in our DFT code, at a cutoff of 510 eV, with no spin–orbit coupling, zero-point energy, tunnelling or entropy. The periodic cell has 318 sites and one defect, 13.5 Å from its images. Its size is fixed, as are the atoms at its second interface, 12.5 Å away. The perfect crystal's cell has 96 sites, and meshes that are about as dense. A learned potential proposed the defect's forms and the hops between them, some of several atoms at once, from 4.5 Å into the Ru, where heights are negative, to 1.0 Å beyond the interface. The guest wasn't tried on the sites of the Si3N4 or inside that, where it may lie lower. An optimiser of ours then relaxed on r²SCAN's forces the forms that might be lowest, and the forms and saddles of the lowest routes, aiming at 0.03 eV/Å, on 2 k-points and with a Gaussian smearing of 0.25 eV. Those runs had no spin. It passed by those of the host's hops that the potential, corrected by the case's DFT results, put about 0.3 eV or more under their route's top. Hops in which atoms pass from site to site in a ring round the cell were left out. Each relaxed hop was traced from end to end, in steps that move no atom by more than about 1 Å, so a short one may have no points but its ends and its top. No frequencies were calculated. Each energy is a single point on 16 k-points, with a search for lower electronic states, extrapolated from a smearing of 0.15 eV. There the program solves a few k-points and interpolates to the rest, and the search's trials take a coarser mesh. The other methods are such single points on r²SCAN's deciding structures, on 16 k-points, scaled to their own volume of Ru: PBEsol (480 eV, lengths × 0.9954) and RPBE (480 eV, lengths × 1.0116). Lengths, charges and moments are r²SCAN's. A route is a chain of hops that carries Al on without end, at least partly along the named direction, and its migration barrier is its highest point over that defect's lowest form. A guest and its vacancy or extra atom travel together, within about half the cell's width, so routes on which they part are left out. Each activation energy counts from the lowest state in its own cell, so where the interface binds the mover it can have a higher one than the crystal and still carry more. An activation energy adds the cost of forming that defect from the lowest state of Al in the same cell, with the host's atoms taken from or given to the perfect crystal.", "known_errors": "In random cases without a gap, a second search, twice as hard and on another potential, changed the easiest direction's value by 0.03 eV on average (2% of the mean value), and by over 0.1 eV in 4 of 32, and the other direction's by 0.02 eV on average (1% of the mean value), and by over 0.1 eV in 3 of 32. In tests, mostly of metals' grain boundaries, a new search in a cell of about twice the area changed the easiest direction's value by 0.15 eV on average (8% of the mean value), and by over 0.1 eV in 7 of 12, and the other direction's by 0.13 eV on average (6% of the mean value), and by over 0.1 eV in 3 of 11. One ordered boundary or interface at 0 K isn't a real one, which is more disordered and has many routes.", "lab_check": "This sort missed its lab check, of activation energies along wires' interfaces. Differences between liners or caps were off by 0.39 eV, or 128% of their measured size. Real liners and caps are often amorphous, and ours are crystals.", "clean_interface": {"method": "r²SCAN", "surface_cells_of_wire_and_partner": [25, 3], "angle_between_their_shortest_lattice_vectors_deg": 30.0, "wire_strain_percent": 0, "partner_principal_strains_percent": [2.6, 2.6], "wire_thickness_A": 12.5, "partner_thickness_A": 12.0, "wire_atoms_in_a_full_layer": 25, "wire_atoms_added_at_the_interface": 0, "wires_outer_layers": [{"atoms": 25, "spacing_from_the_partners_first_layer_A": 2.01}], "pairs_across_the_interface": {"Ru-N": {"shortest_A": 2.09, "within_2.6_A": {"pairs_per_nm2": 11.4, "mean_A": 2.26}}, "Ru-Si": {"shortest_A": 2.3, "within_3.08_A": {"pairs_per_nm2": 17.1, "mean_A": 2.69}}}, "work_of_separation_J_m2": 2.63, "work_of_parting_one_layer_within_the_wire_J_m2": 5.14, "found_by": "learned potentials' searches over translations and the number of the wire's atoms, with the lowest forms relaxed in r²SCAN. The orientation and termination were chosen, and the interface was kept sharp."}, "in_the_perfect_crystal": [{"defect": "Al on a site", "searched": {"PET-MAD": {"starts": 5, "forms": 1}, "r²SCAN": {"forms": 1}}, "forms": [{"form": "A", "Al": {"neighbours_A": {"Ru": [2.66, 2.66, 2.67, 2.67, 2.67, 2.67, 2.72, 2.72, 2.72, 2.72, 2.72, 2.72]}, "next_atom_beyond_those_A": 3.78, "Voronoi_volume_A3": 13.8, "from_the_nearest_Ru_site_A": 0.0, "Bader_charge_e": 2.05}, "over_the_lowest_form_eV": {"r²SCAN": 0.0}}], "lowest_form_over_the_lowest_state_of_Al_here_eV": {"r²SCAN": 0.0, "PBEsol": 0.0, "RPBE": 0.0}}, {"defect": "Al in place of Ru, with one Ru vacancy", "searched": {"PET-MAD": {"starts": 40, "forms": 11, "paths": 29}, "r²SCAN": {"forms": 8, "paths": 3, "further_tops_looked_at": 2}}, "forms": [{"form": "A", "Al": {"neighbours_A": {"Ru": [2.63, 2.63, 2.67, 2.67, 2.69, 2.71, 2.71, 2.71, 2.71, 2.75, 2.76]}, "next_atom_beyond_those_A": 3.73, "Voronoi_volume_A3": 15.0, "from_the_nearest_Ru_site_A": 0.06, "Bader_charge_e": 1.97}, "emptiest_Ru_site_before_it_was_emptied": {"neighbours_A": {"Ru": [2.64, 2.64, 2.64, 2.64, 2.64, 2.64, 2.7, 2.7, 2.7, 2.7, 2.7, 2.7]}, "next_atom_beyond_those_A": 3.78, "Voronoi_volume_A3": 13.5}, "nearest_atom_to_that_site_now_A": 2.58, "Al_to_that_A": 2.58, "over_the_lowest_form_eV": {"r²SCAN": 0.0}}, {"form": "B", "Al": {"neighbours_A": {"Ru": [2.65, 2.65, 2.65, 2.65, 2.68, 2.68, 2.68, 2.73, 2.73, 2.75, 2.79]}, "next_atom_beyond_those_A": 3.73, "Voronoi_volume_A3": 15.0, "from_the_nearest_Ru_site_A": 0.04, "Bader_charge_e": 1.96}, "emptiest_Ru_site_before_it_was_emptied": {"neighbours_A": {"Ru": [2.64, 2.64, 2.64, 2.64, 2.64, 2.64, 2.7, 2.7, 2.7, 2.7, 2.7, 2.7]}, "next_atom_beyond_those_A": 3.78, "Voronoi_volume_A3": 13.5}, "nearest_atom_to_that_site_now_A": 2.61, "Al_to_that_A": 2.66, "over_the_lowest_form_eV": {"r²SCAN": 0.08}}], "lowest_form_over_the_lowest_state_of_Al_here_eV": {"r²SCAN": 2.63, "PBEsol": 2.81, "RPBE": 2.46}, "main_hops": [{"hop": 1, "between_forms": ["B", "B"], "atoms_that_move_A": [["Al", 2.62]], "Al_at_the_top": {"neighbours_A": {"Ru": [2.37, 2.44, 2.44, 2.53, 2.86, 2.86, 2.86, 2.86]}, "next_atom_beyond_those_A": 3.48, "Voronoi_volume_A3": 16.9, "Bader_charge_e": 2.01}, "top_over_its_two_ends_eV": {"r²SCAN": [0.86, 0.86]}, "top_over_the_lowest_form_eV": {"r²SCAN": 0.94}}, {"hop": 2, "between_forms": ["B", "B"], "atoms_that_move_A": [["Ru", 2.73]], "Ru_at_the_top": {"neighbours_A": {"Al": [2.4], "Ru": [2.45, 2.45, 2.56, 2.8, 2.8, 2.8, 2.81]}, "next_atom_beyond_those_A": 3.44, "Voronoi_volume_A3": 16.8, "Bader_charge_e": -0.34}, "top_over_its_two_ends_eV": {"r²SCAN": [2.04, 2.04]}, "top_over_the_lowest_form_eV": {"r²SCAN": 2.12}}, {"hop": 3, "between_forms": ["A", "B"], "atoms_that_move_A": [["Ru", 2.63]], "Ru_at_the_top": {"neighbours_A": {"Ru": [2.42, 2.47, 2.47], "Al": [2.46]}, "next_atom_beyond_those_A": 2.91, "Voronoi_volume_A3": 17.3, "Bader_charge_e": -0.31}, "top_over_its_two_ends_eV": {"r²SCAN": [2.12, 2.04]}, "top_over_the_lowest_form_eV": {"r²SCAN": 2.12}}], "lowest_route_in_any_direction": {"hops_in_a_repeat": 5, "repeat_A": 2.7, "highest_hop": 3, "migration_barrier_eV": {"r²SCAN": 2.12, "PBEsol": 2.23, "RPBE": 1.97}}}, {"defect": "Al as an interstitial, or on a site beside an interstitial Ru atom", "not_calculated": "The learned potential put this defect's forms, and any routes that it found, over 1 eV above another's."}], "at_the_interface": [{"defect": "Al on a site", "searched": {"PET-MAD": {"starts": 34, "forms": 18}, "r²SCAN": {"forms": 2}}, "forms": [{"form": "A", "Al": {"height_A": -0.61, "neighbours_A": {"N": [1.93]}, "next_atom_beyond_those_A": 2.66, "Voronoi_volume_A3": 14.9, "from_the_nearest_Ru_site_A": 0.39, "Bader_charge_e": 1.96}, "over_the_lowest_form_eV": {"r²SCAN": 0.0}}, {"form": "B", "Al": {"height_A": -0.94, "neighbours_A": {"Ru": [2.59, 2.59, 2.59, 2.65, 2.65, 2.65, 2.72, 2.72, 2.73], "N": [3.16, 3.16, 3.16, 3.19]}, "next_atom_beyond_those_A": 3.72, "Voronoi_volume_A3": 15.3, "from_the_nearest_Ru_site_A": 0.09, "Bader_charge_e": 1.9}, "over_the_lowest_form_eV": {"r²SCAN": 0.11}}], "lowest_form_over_the_lowest_state_of_Al_here_eV": {"r²SCAN": 0.0, "PBEsol": 0.0, "RPBE": 0.0}}, {"defect": "Al in place of Ru, with one Ru vacancy", "searched": {"PET-MAD": {"starts": 292, "forms": 265, "paths": 374}, "r²SCAN": {"forms": 16, "paths": 10, "further_tops_looked_at": 1}}, "forms": [{"form": "A", "Al": {"height_A": -0.66, "neighbours_A": {"N": [1.94]}, "next_atom_beyond_those_A": 2.63, "Voronoi_volume_A3": 15.4, "from_the_nearest_Ru_site_A": 0.37, "Bader_charge_e": 1.93}, "emptiest_Ru_site_before_it_was_emptied": {"height_A": -1.07, "neighbours_A": {"N": [2.23], "Si": [2.38], "Ru": [2.52, 2.59, 2.62, 2.65, 2.68, 2.7, 2.78, 2.82, 2.82]}, "next_atom_beyond_those_A": 3.02, "Voronoi_volume_A3": 13.0}, "nearest_atom_to_that_site_now_A": 2.15, "Al_to_that_A": 2.87, "over_the_lowest_form_eV": {"r²SCAN": 0.0}}, {"form": "B", "Al": {"height_A": -0.68, "neighbours_A": {"N": [1.93]}, "next_atom_beyond_those_A": 2.6, "Voronoi_volume_A3": 16.1, "from_the_nearest_Ru_site_A": 0.32, "Bader_charge_e": 1.86}, "emptiest_Ru_site_before_it_was_emptied": {"height_A": -0.98, "neighbours_A": {"N": [2.15], "Ru": [2.56, 2.62, 2.62, 2.63, 2.64, 2.69, 2.7, 2.82, 2.82]}, "next_atom_beyond_those_A": 3.19, "Voronoi_volume_A3": 14.2}, "nearest_atom_to_that_site_now_A": 2.3, "Al_to_that_A": 2.83, "over_the_lowest_form_eV": {"r²SCAN": 1.22}}, {"form": "C", "Al": {"height_A": -0.68, "neighbours_A": {"N": [1.93]}, "next_atom_beyond_those_A": 2.64, "Voronoi_volume_A3": 16.1, "from_the_nearest_Ru_site_A": 0.31, "Bader_charge_e": 1.88}, "emptiest_Ru_site_before_it_was_emptied": {"height_A": -0.98, "neighbours_A": {"N": [2.15], "Ru": [2.56, 2.62, 2.62, 2.63, 2.64, 2.69, 2.7, 2.82, 2.82]}, "next_atom_beyond_those_A": 3.19, "Voronoi_volume_A3": 14.2}, "nearest_atom_to_that_site_now_A": 2.31, "Al_to_that_A": 2.79, "over_the_lowest_form_eV": {"r²SCAN": 1.29}}, {"form": "D", "Al": {"height_A": -0.66, "neighbours_A": {"N": [1.93]}, "next_atom_beyond_those_A": 2.49, "Voronoi_volume_A3": 16.5, "from_the_nearest_Ru_site_A": 0.5, "Bader_charge_e": 1.92}, "emptiest_Ru_site_before_it_was_emptied": {"height_A": -0.98, "neighbours_A": {"N": [2.15], "Ru": [2.56, 2.62, 2.62, 2.63, 2.64, 2.69, 2.7, 2.82, 2.82]}, "next_atom_beyond_those_A": 3.19, "Voronoi_volume_A3": 14.2}, "nearest_atom_to_that_site_now_A": 2.21, "Al_to_that_A": 2.21, "over_the_lowest_form_eV": {"r²SCAN": 1.32}}, {"form": "E", "Al": {"height_A": -0.73, "neighbours_A": {"N": [2.15], "Ru": [2.56, 2.64, 2.67, 2.69, 2.75, 2.77, 2.83, 2.88, 3.03], "Si": [2.6]}, "next_atom_beyond_those_A": 3.41, "Voronoi_volume_A3": 15.0, "from_the_nearest_Ru_site_A": 0.26, "Bader_charge_e": 1.98}, "emptiest_Ru_site_before_it_was_emptied": {"height_A": -1.18, "neighbours_A": {"Si": [2.3], "Ru": [2.5, 2.52, 2.55, 2.63, 2.64, 2.65, 2.67, 2.69, 2.83]}, "next_atom_beyond_those_A": 3.07, "Voronoi_volume_A3": 13.3}, "nearest_atom_to_that_site_now_A": 2.22, "Al_to_that_A": 4.62, "over_the_lowest_form_eV": {"r²SCAN": 1.36}}], "lowest_form_over_the_lowest_state_of_Al_here_eV": {"r²SCAN": 0.87, "PBEsol": 0.92, "RPBE": 0.85}, "main_hops": [{"hop": 1, "between_forms": ["B", "C"], "atoms_that_move_A": [["Al", 2.77]], "Al_at_the_top": {"height_A": -0.0, "neighbours_A": {"N": [2.19, 2.41, 2.53], "Ru": [2.55, 2.59], "Si": [2.78]}, "next_atom_beyond_those_A": 3.0, "Voronoi_volume_A3": 17.0, "Bader_charge_e": 1.94}, "top_over_its_two_ends_eV": {"r²SCAN": [1.13, 1.06]}, "top_over_the_lowest_form_eV": {"r²SCAN": 2.35}}, {"hop": 2, "between_forms": ["E", "D"], "atoms_that_move_A": [["Ru", 2.51]], "Ru_at_the_top": {"height_A": -0.77, "neighbours_A": {"Si": [2.34], "Ru": [2.42, 2.52, 2.56, 2.84], "N": [2.72]}, "next_atom_beyond_those_A": 3.06, "Voronoi_volume_A3": 16.7, "Bader_charge_e": -0.2}, "top_over_its_two_ends_eV": {"r²SCAN": [1.24, 1.29]}, "top_over_the_lowest_form_eV": {"r²SCAN": 2.61}}], "lowest_route_along_[2-1-10]": {"hops_in_a_repeat": 23, "repeat_A": {"[2-1-10]": 13.52, "[01-10]": 0.0}, "highest_hop": 2, "migration_barrier_eV": {"r²SCAN": 2.61, "PBEsol": 2.65, "RPBE": 2.38}}, "lowest_route_along_[01-10]": {"hops_in_a_repeat": 23, "repeat_A": {"[2-1-10]": 6.76, "[01-10]": 11.71}, "highest_hop": 2, "migration_barrier_eV": {"r²SCAN": 2.61, "PBEsol": 2.65, "RPBE": 2.38}}}, {"defect": "Al as an interstitial, or on a site beside an interstitial Ru atom", "searched": {"PET-MAD": {"starts": 271, "forms": 91, "paths": 759}, "r²SCAN": {"forms": 13, "paths": 18, "further_tops_looked_at": 3}}, "forms": [{"form": "A", "Al": {"height_A": -0.61, "neighbours_A": {"N": [1.98]}, "next_atom_beyond_those_A": 2.66, "Voronoi_volume_A3": 15.1, "from_the_nearest_Ru_site_A": 0.38, "Bader_charge_e": 1.92}, "Ru_atom_farthest_off_a_site": {"height_A": 1.01, "neighbours_A": {"N": [2.03, 2.2, 2.26], "Si": [2.39], "Ru": [2.48, 2.59, 2.62]}, "next_atom_beyond_those_A": 2.84, "Voronoi_volume_A3": 14.2, "from_the_nearest_Ru_site_A": 2.47}, "Al_to_that_A": 3.26, "host_atoms_well_off_their_sites": 2, "over_the_lowest_form_eV": {"r²SCAN": 0.0}}, {"form": "B", "Al": {"height_A": 1.04, "neighbours_A": {"N": [1.91, 1.94, 1.99]}, "next_atom_beyond_those_A": 2.42, "Voronoi_volume_A3": 12.3, "from_the_nearest_Ru_site_A": 2.28, "Bader_charge_e": 2.42}, "over_the_lowest_form_eV": {"r²SCAN": 0.21}}, {"form": "C", "Al": {"height_A": 1.02, "neighbours_A": {"N": [1.81, 1.91, 1.91]}, "next_atom_beyond_those_A": 2.43, "Voronoi_volume_A3": 10.7, "from_the_nearest_Ru_site_A": 2.47, "Bader_charge_e": 2.37}, "host_atoms_well_off_their_sites": 1, "over_the_lowest_form_eV": {"r²SCAN": 0.5}}, {"form": "D", "Al": {"height_A": 0.93, "neighbours_A": {"N": [1.79, 1.9, 2.08], "Si": [2.23]}, "next_atom_beyond_those_A": 2.49, "Voronoi_volume_A3": 10.9, "from_the_nearest_Ru_site_A": 2.37, "Bader_charge_e": 2.4}, "host_atoms_well_off_their_sites": 4, "over_the_lowest_form_eV": {"r²SCAN": 1.51}}], "lowest_form_over_the_lowest_state_of_Al_here_eV": {"r²SCAN": 0.98, "PBEsol": 0.94, "RPBE": 1.01}, "main_hops": [{"hop": 1, "between_forms": ["D", "C"], "atoms_that_move_A": [["Al", 2.6]], "Al_at_the_top": {"height_A": 1.38, "neighbours_A": {"N": [1.83, 1.84, 2.01]}, "next_atom_beyond_those_A": 2.32, "Voronoi_volume_A3": 10.7, "Bader_charge_e": 2.43}, "top_over_its_two_ends_eV": {"r²SCAN": [0.19, 1.2]}, "top_over_the_lowest_form_eV": {"r²SCAN": 1.7}}], "lowest_route_along_[2-1-10]": {"hops_in_a_repeat": 12, "repeat_A": {"[2-1-10]": 13.52, "[01-10]": 0.0}, "highest_hop": 1, "migration_barrier_eV": {"r²SCAN": 1.7, "PBEsol": 1.71, "RPBE": 1.54}}, "lowest_route_along_[01-10]": {"hops_in_a_repeat": 12, "repeat_A": {"[2-1-10]": 6.76, "[01-10]": 11.71}, "highest_hop": 1, "migration_barrier_eV": {"r²SCAN": 1.7, "PBEsol": 1.71, "RPBE": 1.54}}}], "result": {"in the perfect crystal": {"carried_in_r²SCAN_by": "Al in place of Ru, with one Ru vacancy", "activation_energy_eV": {"r²SCAN": 4.75, "PBEsol": 5.04, "RPBE": 4.43}}, "along [2-1-10]": {"carried_in_r²SCAN_by": "Al as an interstitial, or on a site beside an interstitial Ru atom", "activation_energy_eV": {"r²SCAN": 2.68, "PBEsol": 2.66, "RPBE": 2.55}}, "along [01-10]": {"carried_in_r²SCAN_by": "Al as an interstitial, or on a site beside an interstitial Ru atom", "activation_energy_eV": {"r²SCAN": 2.68, "PBEsol": 2.66, "RPBE": 2.55}}, "segregation_energy_eV_negative_if_bound": {"r²SCAN": -0.95, "PBEsol": -0.93, "RPBE": -0.87}, "easiest_top_over_the_lowest_state_in_the_perfect_crystal_eV": {"r²SCAN": 1.73, "PBEsol": 1.73, "RPBE": 1.69}, "easiest_direction_less_the_perfect_crystal_eV": {"r²SCAN": -2.07, "PBEsol": -2.38, "RPBE": -1.88}, "agreement": "The methods agree on the sign. In r²SCAN, PBEsol and RPBE the activation energy is lower along the interface. They span 0.50 eV, or 21% of the largest.", "with_the_segregation_energy_counted": {"about": "That difference plus the segregation energy is the change in the activation energy of the flux of Al, while it's dilute and in equilibrium with the perfect crystal. A strongly bound one soon fills its sites, and then gains less.", "easiest_direction_less_the_perfect_crystal_eV": {"r²SCAN": -3.02, "PBEsol": -3.31, "RPBE": -2.75}, "agreement": "The methods agree on the sign. In r²SCAN, PBEsol and RPBE that flux has a lower activation energy along the interface. They span 0.56 eV, or 17% of the largest."}, "second_code": "On the same structures and the relaxations' k-points, r²SCAN gives the easiest route a migration barrier of 1.64 eV in our DFT code and 1.64 eV in VASP, 0% apart.", "log10_rates": {"about": "The common logarithm of (kT/h) exp(−E/kT), per second, with that activation energy as E. The prefactor is assumed, and entropies and correlation are left out, so it may be off by a few powers of ten.", "at_100_C": {"easiest direction": {"r²SCAN": -23.3, "PBEsol": -23.0, "RPBE": -21.5, "spread": 1.8}, "perfect crystal": {"r²SCAN": -51.3, "PBEsol": -55.2, "RPBE": -46.9, "spread": 8.3}}, "at_400_C": {"easiest direction": {"r²SCAN": -6.9, "PBEsol": -6.8, "RPBE": -5.9, "spread": 1.0}, "perfect crystal": {"r²SCAN": -22.4, "PBEsol": -24.6, "RPBE": -20.0, "spread": 4.6}}}}, "structures": {"of": "Al as an interstitial, or on a site beside an interstitial Ru atom, at the interface, relaxed in r²SCAN", "cell_A": [[13.5215, 0.0, 0.0], [-6.7608, 11.71, 0.0], [0.0, 0.0, 24.551]], "interface_at_z_A": 12.28, "symbols": "Si Si Si N N N N Si Si Si N N N N Si Si Si N N N N Si Si Si N N N N Si Si Si N N N N Si Si Si N N N N Ru Ru Ru Ru Ru Ru Ru Ru Ru Ru Ru Ru Ru Ru Ru Ru Ru Ru Ru Ru Ru Ru Ru Ru Ru Si Si Si N N N N Si Si Si N N N N Si Si Si N N N N Si Si Si N N N N Si Si Si N N N N Si Si Si N N N N Si Si Si N N N N Si Si Si N N N N Si Si Si N N N N Si Si Si N N N N Si Si Si N N N N Si Si Si N N N N Si Si Si N N N N Si Si Si N N N N Si Si Si N N N N Si Si Si N N N N Si Si Si N N N N Si Si Si N N N N Ru Ru Ru Ru Ru Ru Ru Ru Ru Ru Ru Ru Ru Ru Ru Ru Ru Ru Ru Ru Ru Ru Ru Ru Ru Ru Ru Ru Ru Ru Ru Ru Ru Ru Ru Ru Ru Ru Ru Ru Ru Ru Ru Ru Ru Ru Ru Ru Ru Ru Ru Ru Ru Ru Ru Ru Ru Ru Ru Ru Ru Ru Ru Ru Ru Ru Ru Ru Ru Ru Ru Ru Ru Ru Ru Ru Ru Ru Ru Ru Ru Ru Ru Ru Ru Ru Ru Ru Ru Ru Ru Ru Ru Ru Ru Ru Ru Ru Ru Ru Ru Ru Ru Ru Ru Ru Ru Ru Ru Ru Ru Ru Ru Ru Ru Ru Ru Ru Ru Ru Ru Ru Ru Ru Ru Al", "lowest_form_A": [[5.56, 6.4, 21.94], [5.19, 9.4, 21.88], [2.72, 7.6, 21.95], [4.49, 7.79, 22.01], [11.28, 1.07, 21.82], [6.95, 1.43, 21.82], [2.04, 9.21, 21.82], [-1.22, 10.32, 21.88], [5.22, 1.65, 21.95], [-4.0, 11.5, 21.94], [4.5, 0.03, 22.01], [4.53, 5.0, 21.82], [0.17, 5.33, 21.82], [2.06, 1.39, 21.82], [-1.19, 2.46, 21.95], [-1.56, 5.52, 21.94], [9.54, 3.7, 21.88], [-2.23, 3.9, 22.01], [-2.26, 8.89, 21.8], [6.95, 9.22, 21.8], [8.83, 5.32, 21.8], [7.97, 1.47, 23.22], [1.5, 10.07, 23.22], [10.8, 0.17, 23.22], [9.01, 0.0, 23.22], [2.04, 6.82, 23.37], [6.61, 6.43, 23.38], [4.72, 10.33, 23.2], [1.08, 5.34, 23.28], [1.6, 2.17, 23.28], [4.08, 4.2, 23.28], [2.25, 3.9, 23.21], [-4.5, 10.58, 23.38], [-0.18, 10.26, 23.2], [4.88, 2.63, 23.37], [7.9, 9.18, 23.23], [8.38, 6.16, 23.23], [-2.76, 8.08, 23.23], [-4.51, 7.81, 23.18], [8.97, 2.83, 23.2], [-0.17, 2.26, 23.37], [-2.11, 6.41, 23.38], [4.95, 10.17, 0.68], [10.39, 0.82, 0.84], [9.0, 3.11, 0.68], [7.59, 5.4, 0.71], [6.31, 7.77, 0.62], [-5.88, 10.24, 0.71], [-0.46, 0.89, 0.66], [-1.81, 3.14, 0.74], [-3.13, 5.49, 0.62], [-4.51, 7.81, 0.79], [-3.19, 10.16, 0.62], [2.24, 0.79, 0.64], [0.85, 3.18, 0.82], [-0.44, 5.47, 0.64], [-1.72, 7.78, 0.71], [-0.43, 10.15, 0.68], [4.94, 0.76, 0.74], [3.58, 3.05, 0.82], [2.33, 5.48, 0.82], [1.0, 7.76, 0.66], [2.27, 10.11, 0.84], [7.61, 0.78, 0.84], [6.22, 3.07, 0.66], [4.96, 5.45, 0.64], [3.63, 7.81, 0.74], [6.24, 7.32, 13.29], [5.45, 9.8, 13.24], [2.98, 7.58, 13.32], [4.69, 8.11, 13.32], [11.27, 1.26, 13.32], [6.83, 1.37, 13.32], [2.19, 9.12, 13.31], [-1.12, 10.2, 13.3], [5.12, 1.55, 13.32], [-4.07, 11.46, 13.27], [-2.27, 11.57, 13.35], [4.5, 4.89, 13.15], [0.17, 5.31, 13.22], [2.09, 1.4, 13.22], [-1.24, 2.64, 13.33], [-1.56, 5.6, 13.27], [9.32, 3.8, 13.31], [11.12, 4.0, 13.36], [-2.09, 8.78, 13.22], [7.03, 8.93, 13.44], [8.73, 5.42, 13.44], [7.93, 1.4, 14.62], [1.62, 10.08, 14.62], [10.78, 0.31, 14.64], [9.04, 0.02, 14.56], [2.34, 6.72, 14.71], [6.7, 6.5, 14.83], [4.87, 10.47, 14.72], [1.24, 5.34, 14.61], [1.56, 2.31, 14.61], [3.99, 4.1, 14.61], [2.26, 3.92, 14.54], [-4.54, 10.68, 14.74], [-0.13, 10.25, 14.7], [4.69, 2.49, 14.73], [8.09, 9.21, 14.76], [8.47, 6.29, 14.86], [-2.62, 8.0, 14.66], [-4.36, 7.86, 14.72], [8.91, 2.88, 14.72], [-0.18, 2.53, 14.72], [-1.99, 6.4, 14.75], [5.56, 6.42, 16.16], [5.27, 9.48, 16.12], [2.78, 7.64, 16.13], [4.54, 7.85, 16.09], [11.26, 1.1, 16.13], [6.99, 1.43, 16.12], [2.07, 9.25, 16.11], [-1.16, 10.3, 16.12], [5.24, 1.63, 16.14], [-4.0, 11.55, 16.15], [4.53, 0.01, 16.11], [4.55, 4.96, 16.08], [0.26, 5.37, 16.09], [2.03, 1.45, 16.1], [-1.18, 2.49, 16.15], [-1.5, 5.52, 16.15], [9.53, 3.7, 16.14], [11.29, 3.91, 16.12], [-2.17, 8.86, 16.12], [7.03, 9.25, 16.16], [8.85, 5.33, 16.22], [7.98, 1.43, 17.55], [1.57, 10.1, 17.54], [10.78, 0.22, 17.54], [9.03, 0.01, 17.54], [2.27, 6.78, 17.57], [6.55, 6.37, 17.6], [4.77, 10.32, 17.56], [1.24, 5.35, 17.54], [1.56, 2.31, 17.54], [4.04, 4.11, 17.53], [2.28, 3.92, 17.52], [-4.5, 10.69, 17.59], [-0.19, 10.29, 17.56], [4.76, 2.5, 17.58], [8.0, 9.25, 17.58], [8.31, 6.21, 17.62], [-2.72, 8.01, 17.54], [-4.48, 7.82, 17.57], [9.02, 2.86, 17.57], [-0.2, 2.48, 17.59], [-1.99, 6.39, 17.58], [5.55, 6.39, 19.04], [5.23, 9.44, 18.99], [2.76, 7.63, 19.03], [4.52, 7.82, 19.03], [11.3, 1.05, 18.99], [6.99, 1.46, 18.98], [2.02, 9.23, 18.98], [-1.2, 10.3, 18.99], [5.23, 1.63, 19.03], [-3.99, 11.54, 19.03], [4.52, 0.02, 19.03], [4.53, 4.95, 18.98], [0.24, 5.36, 18.98], [2.03, 1.44, 18.98], [-1.2, 2.48, 19.03], [-1.52, 5.53, 19.02], [9.53, 3.72, 19.01], [-2.24, 3.91, 19.03], [-2.22, 8.85, 18.98], [6.99, 9.27, 18.99], [8.78, 5.32, 19.02], [7.98, 1.44, 20.41], [1.54, 10.1, 20.41], [10.78, 0.19, 20.41], [9.02, 0.0, 20.44], [2.25, 6.77, 20.47], [6.54, 6.38, 20.48], [4.74, 10.28, 20.42], [1.22, 5.34, 20.42], [1.54, 2.29, 20.42], [4.01, 4.1, 20.42], [2.26, 3.91, 20.44], [-4.5, 10.67, 20.47], [-0.22, 10.29, 20.42], [4.74, 2.49, 20.47], [7.98, 9.24, 20.41], [8.3, 6.21, 20.42], [-2.74, 8.0, 20.4], [-4.5, 7.82, 20.43], [9.03, 2.86, 20.43], [-0.21, 2.47, 20.47], [-2.02, 6.39, 20.46], [3.63, 10.94, 2.86], [8.99, 1.58, 2.86], [7.65, 3.89, 2.75], [6.31, 6.27, 2.83], [4.98, 8.6, 2.73], [6.3, 10.94, 2.76], [11.73, 1.58, 2.78], [10.34, 3.92, 2.73], [9.01, 6.2, 2.76], [7.62, 8.61, 2.75], [-4.49, 10.91, 2.84], [0.91, 1.54, 2.77], [-0.5, 3.94, 2.8], [-1.83, 6.24, 2.84], [-3.12, 8.6, 2.75], [-1.81, 10.9, 2.74], [3.59, 1.5, 2.8], [2.25, 3.9, 2.82], [0.87, 6.24, 2.78], [-0.44, 8.58, 2.76], [0.89, 10.9, 2.86], [6.28, 1.56, 2.78], [4.96, 3.92, 2.78], [3.65, 6.26, 2.8], [2.25, 8.56, 2.78], [4.96, 10.13, 4.92], [10.36, 0.79, 4.92], [9.01, 3.14, 4.92], [7.65, 5.45, 4.9], [6.3, 7.82, 4.92], [7.64, 10.14, 4.89], [-0.46, 0.78, 4.91], [11.7, 3.12, 4.92], [10.35, 5.45, 4.91], [-4.52, 7.8, 4.9], [-3.15, 10.14, 4.91], [2.24, 0.77, 4.9], [0.88, 3.11, 4.92], [-0.46, 5.46, 4.91], [-1.81, 7.81, 4.92], [-0.48, 10.13, 4.92], [4.95, 0.76, 4.93], [3.6, 3.11, 4.92], [2.24, 5.47, 4.92], [0.89, 7.8, 4.93], [2.25, 10.13, 4.92], [7.64, 0.77, 4.92], [6.3, 3.11, 4.91], [4.95, 5.46, 4.91], [3.6, 7.81, 4.93], [3.58, 10.91, 7.07], [9.01, 1.54, 7.07], [7.66, 3.89, 7.03], [6.29, 6.24, 7.05], [4.93, 8.57, 7.07], [6.29, 10.92, 7.04], [11.72, 1.55, 7.07], [10.37, 3.88, 7.04], [9.01, 6.25, 7.04], [7.65, 8.56, 7.04], [-4.53, 10.92, 7.07], [0.89, 1.56, 7.08], [-0.45, 3.88, 7.09], [-1.82, 6.24, 7.08], [-3.19, 8.58, 7.05], [-1.81, 10.93, 7.07], [3.59, 1.56, 7.07], [2.24, 3.9, 7.04], [0.89, 6.23, 7.08], [-0.47, 8.59, 7.07], [0.88, 10.92, 7.07], [6.3, 1.56, 7.06], [4.93, 3.89, 7.09], [3.57, 6.23, 7.08], [2.22, 8.57, 7.08], [4.92, 10.14, 9.16], [10.36, 0.76, 9.19], [9.03, 3.1, 9.14], [7.7, 5.46, 9.11], [6.3, 7.81, 9.15], [7.6, 10.11, 9.1], [-0.45, 0.76, 9.19], [-1.77, 3.09, 9.19], [10.3, 5.44, 9.12], [-4.53, 7.77, 9.2], [-3.19, 10.13, 9.14], [2.23, 0.78, 9.16], [0.88, 3.08, 9.25], [-0.44, 5.44, 9.15], [-1.86, 7.85, 9.16], [-0.47, 10.14, 9.21], [4.94, 0.84, 9.2], [3.6, 3.12, 9.22], [2.22, 5.48, 9.27], [0.84, 7.79, 9.24], [2.21, 10.12, 9.2], [7.64, 0.77, 9.19], [6.3, 3.12, 9.16], [4.91, 5.43, 9.16], [3.52, 7.75, 9.21], [3.53, 10.91, 11.23], [9.02, 1.52, 11.21], [7.66, 3.9, 11.2], [6.36, 6.18, 11.13], [4.87, 8.5, 11.19], [6.25, 10.86, 11.22], [11.7, 1.43, 11.27], [10.44, 3.87, 11.23], [6.53, 4.95, 13.28], [7.6, 8.62, 11.3], [-4.57, 10.84, 11.12], [0.96, 1.5, 11.35], [-0.38, 3.87, 11.36], [-1.89, 6.25, 11.1], [-3.14, 8.65, 11.32], [-1.92, 11.02, 11.21], [3.55, 1.65, 11.34], [2.24, 3.89, 11.24], [0.78, 6.21, 11.34], [-0.58, 8.54, 11.33], [0.91, 10.96, 11.26], [6.42, 1.62, 11.26], [4.98, 3.92, 11.43], [3.59, 6.12, 11.46], [2.1, 8.64, 11.28], [2.27, -5.45, 11.67]], "top_of_the_easiest_route_A": [[5.56, 6.4, 21.94], [5.19, 9.4, 21.88], [2.72, 7.6, 21.95], [4.49, 7.79, 22.01], [11.28, 1.07, 21.82], [6.95, 1.43, 21.82], [2.04, 9.21, 21.82], [-1.22, 10.32, 21.88], [5.22, 1.65, 21.95], [-4.0, 11.5, 21.94], [4.5, 0.03, 22.01], [4.53, 5.0, 21.82], [0.17, 5.33, 21.82], [2.06, 1.39, 21.82], [-1.19, 2.46, 21.95], [-1.56, 5.52, 21.94], [9.54, 3.7, 21.88], [-2.23, 3.9, 22.01], [-2.26, 8.89, 21.8], [6.95, 9.22, 21.8], [8.83, 5.32, 21.8], [7.97, 1.47, 23.22], [1.5, 10.07, 23.22], [10.8, 0.17, 23.22], [9.01, 0.0, 23.22], [2.04, 6.82, 23.37], [6.61, 6.43, 23.38], [4.72, 10.33, 23.2], [1.08, 5.34, 23.28], [1.6, 2.17, 23.28], [4.08, 4.2, 23.28], [2.25, 3.9, 23.21], [-4.5, 10.58, 23.38], [-0.18, 10.26, 23.2], [4.88, 2.63, 23.37], [7.9, 9.18, 23.23], [8.38, 6.16, 23.23], [-2.76, 8.08, 23.23], [-4.51, 7.81, 23.18], [8.97, 2.83, 23.2], [-0.17, 2.26, 23.37], [-2.11, 6.41, 23.38], [4.95, 10.17, 0.68], [10.39, 0.82, 0.84], [9.0, 3.11, 0.68], [7.59, 5.4, 0.71], [6.31, 7.77, 0.62], [-5.88, 10.24, 0.71], [-0.46, 0.89, 0.66], [-1.81, 3.14, 0.74], [-3.13, 5.49, 0.62], [-4.51, 7.81, 0.79], [-3.19, 10.16, 0.62], [2.24, 0.79, 0.64], [0.85, 3.18, 0.82], [-0.44, 5.47, 0.64], [-1.72, 7.78, 0.71], [-0.43, 10.15, 0.68], [4.94, 0.76, 0.74], [3.58, 3.05, 0.82], [2.33, 5.48, 0.82], [1.0, 7.76, 0.66], [2.27, 10.11, 0.84], [7.61, 0.78, 0.84], [6.22, 3.07, 0.66], [4.96, 5.45, 0.64], [3.63, 7.81, 0.74], [5.72, 6.42, 13.29], [5.39, 9.57, 13.32], [3.0, 7.56, 13.39], [4.74, 7.92, 13.38], [11.41, 1.35, 13.39], [6.86, 1.26, 13.29], [2.22, 9.07, 13.35], [-1.03, 10.2, 13.28], [5.16, 1.53, 13.31], [-3.98, 11.46, 13.28], [-2.2, 11.55, 13.35], [4.58, 5.06, 13.23], [0.77, 6.03, 13.32], [2.21, 1.42, 13.25], [-0.76, 2.41, 13.3], [-0.86, 5.9, 13.15], [8.53, 3.73, 13.14], [12.32, 4.12, 13.22], [-2.05, 8.79, 13.2], [7.1, 9.36, 13.25], [8.95, 5.4, 13.5], [7.94, 1.32, 14.62], [1.69, 10.06, 14.64], [10.85, 0.31, 14.62], [9.1, 0.0, 14.54], [2.62, 6.72, 14.87], [6.64, 6.41, 14.77], [4.84, 10.41, 14.72], [1.49, 5.44, 14.71], [1.75, 2.31, 14.7], [4.11, 4.14, 14.63], [2.37, 3.94, 14.57], [-4.44, 10.7, 14.76], [-0.06, 10.22, 14.71], [4.76, 2.5, 14.72], [8.08, 9.3, 14.66], [8.35, 6.32, 14.78], [-2.65, 8.01, 14.6], [-4.4, 7.88, 14.64], [8.78, 2.9, 14.66], [0.03, 2.37, 14.83], [-1.93, 6.34, 14.6], [5.62, 6.41, 16.18], [5.33, 9.5, 16.13], [2.92, 7.68, 16.24], [4.65, 7.88, 16.2], [11.3, 1.09, 16.13], [7.02, 1.38, 16.12], [2.13, 9.25, 16.15], [-1.11, 10.27, 16.11], [5.28, 1.62, 16.14], [-3.91, 11.54, 16.17], [4.6, -0.01, 16.11], [4.63, 4.94, 16.12], [0.34, 5.39, 16.08], [2.19, 1.46, 16.17], [-1.13, 2.46, 16.1], [-1.42, 5.52, 16.09], [9.45, 3.73, 16.08], [11.27, 3.92, 15.87], [-2.14, 8.82, 16.07], [7.08, 9.29, 16.1], [8.84, 5.38, 16.17], [8.01, 1.42, 17.54], [1.6, 10.1, 17.56], [10.81, 0.22, 17.55], [9.06, 0.01, 17.54], [2.32, 6.79, 17.62], [6.59, 6.38, 17.62], [4.81, 10.34, 17.56], [1.29, 5.36, 17.56], [1.6, 2.31, 17.56], [4.08, 4.1, 17.54], [2.32, 3.93, 17.54], [-4.45, 10.68, 17.59], [-0.16, 10.26, 17.57], [4.8, 2.49, 17.58], [8.04, 9.26, 17.55], [8.35, 6.22, 17.6], [-2.69, 7.99, 17.51], [-4.45, 7.82, 17.54], [9.02, 2.88, 17.53], [-0.18, 2.5, 17.58], [-1.95, 6.37, 17.52], [5.58, 6.39, 19.04], [5.26, 9.44, 18.99], [2.79, 7.63, 19.07], [4.54, 7.82, 19.06], [11.31, 1.06, 18.99], [7.01, 1.46, 18.98], [2.05, 9.24, 19.0], [-1.18, 10.29, 18.99], [5.26, 1.62, 19.03], [-3.98, 11.54, 19.04], [4.54, 0.01, 19.03], [4.56, 4.95, 18.99], [0.26, 5.37, 18.98], [2.04, 1.43, 19.0], [-1.18, 2.48, 19.02], [-1.5, 5.52, 19.0], [9.54, 3.72, 18.98], [-2.22, 3.91, 18.97], [-2.19, 8.83, 18.96], [7.02, 9.27, 18.97], [8.82, 5.33, 19.0], [7.99, 1.44, 20.42], [1.54, 10.1, 20.42], [10.79, 0.19, 20.41], [9.03, 0.01, 20.44], [2.25, 6.76, 20.48], [6.56, 6.38, 20.48], [4.75, 10.29, 20.42], [1.22, 5.34, 20.43], [1.55, 2.3, 20.43], [4.03, 4.1, 20.42], [2.27, 3.91, 20.44], [-4.49, 10.67, 20.47], [-0.22, 10.28, 20.43], [4.75, 2.49, 20.46], [7.99, 9.24, 20.41], [8.31, 6.2, 20.42], [-2.73, 7.99, 20.39], [-4.49, 7.81, 20.42], [9.04, 2.87, 20.41], [-0.21, 2.48, 20.47], [-2.01, 6.38, 20.44], [3.62, 10.94, 2.86], [8.98, 1.58, 2.86], [7.64, 3.89, 2.76], [6.3, 6.27, 2.84], [4.97, 8.6, 2.73], [6.29, 10.94, 2.76], [11.73, 1.57, 2.78], [10.33, 3.92, 2.73], [9.0, 6.2, 2.75], [7.61, 8.61, 2.76], [-4.5, 10.91, 2.84], [0.9, 1.54, 2.78], [-0.5, 3.94, 2.8], [-1.84, 6.23, 2.84], [-3.13, 8.61, 2.76], [-1.82, 10.9, 2.73], [3.58, 1.5, 2.8], [2.24, 3.9, 2.82], [0.86, 6.24, 2.78], [-0.44, 8.59, 2.76], [0.88, 10.9, 2.86], [6.28, 1.56, 2.78], [4.95, 3.92, 2.77], [3.64, 6.26, 2.81], [2.25, 8.56, 2.78], [4.95, 10.13, 4.92], [10.35, 0.79, 4.92], [8.99, 3.13, 4.91], [7.64, 5.45, 4.89], [6.28, 7.82, 4.92], [7.62, 10.14, 4.91], [-0.48, 0.78, 4.92], [11.68, 3.12, 4.93], [10.33, 5.45, 4.9], [-4.54, 7.8, 4.9], [-3.17, 10.14, 4.92], [2.22, 0.77, 4.9], [0.86, 3.11, 4.92], [-0.48, 5.46, 4.91], [-1.83, 7.81, 4.9], [-0.5, 10.13, 4.92], [4.93, 0.76, 4.93], [3.59, 3.1, 4.92], [2.23, 5.47, 4.92], [0.88, 7.8, 4.93], [2.24, 10.13, 4.93], [7.62, 0.77, 4.92], [6.28, 3.11, 4.91], [4.94, 5.46, 4.9], [3.59, 7.81, 4.93], [3.56, 10.91, 7.09], [8.98, 1.53, 7.06], [7.62, 3.89, 7.04], [6.27, 6.24, 7.05], [4.9, 8.59, 7.07], [6.26, 10.92, 7.08], [11.7, 1.53, 7.08], [10.34, 3.88, 7.05], [8.99, 6.25, 7.03], [7.64, 8.57, 7.06], [-4.56, 10.92, 7.08], [0.85, 1.55, 7.09], [-0.48, 3.89, 7.08], [-1.85, 6.24, 7.08], [-3.21, 8.57, 7.05], [-1.84, 10.92, 7.07], [3.56, 1.57, 7.08], [2.21, 3.9, 7.04], [0.87, 6.24, 7.08], [-0.5, 8.58, 7.07], [0.85, 10.91, 7.08], [6.26, 1.55, 7.06], [4.89, 3.9, 7.06], [3.55, 6.24, 7.08], [2.2, 8.57, 7.08], [4.9, 10.15, 9.22], [10.32, 0.75, 9.21], [8.97, 3.09, 9.12], [7.65, 5.46, 9.09], [6.27, 7.81, 9.15], [7.57, 10.1, 9.16], [-0.48, 0.76, 9.28], [-1.85, 3.08, 9.17], [10.28, 5.44, 9.14], [-4.56, 7.79, 9.25], [-3.22, 10.12, 9.16], [2.2, 0.81, 9.15], [0.85, 3.07, 9.24], [-0.49, 5.46, 9.16], [-1.88, 7.83, 9.17], [-0.5, 10.14, 9.21], [4.89, 0.83, 9.2], [3.56, 3.13, 9.26], [2.2, 5.46, 9.23], [0.82, 7.81, 9.23], [2.18, 10.13, 9.22], [7.6, 0.76, 9.17], [6.21, 3.12, 9.14], [4.89, 5.44, 9.14], [3.5, 7.77, 9.22], [3.48, 10.92, 11.26], [8.95, 1.51, 11.2], [7.57, 3.9, 11.1], [6.34, 6.25, 11.1], [4.87, 8.48, 11.23], [6.31, 10.87, 11.34], [11.61, 1.46, 11.3], [10.25, 3.82, 11.2], [8.96, 6.15, 11.31], [7.57, 8.59, 11.32], [-4.58, 10.92, 11.13], [0.85, 1.58, 11.53], [-0.58, 3.9, 11.2], [-1.89, 6.25, 11.15], [-3.18, 8.63, 11.32], [-1.95, 11.02, 11.2], [3.5, 1.67, 11.4], [0.86, 6.23, 11.26], [-0.6, 8.57, 11.33], [0.84, 10.97, 11.28], [6.33, 1.63, 11.23], [4.92, 3.98, 11.35], [3.52, 6.15, 11.41], [2.11, 8.65, 11.3], [2.17, 3.91, 11.25], [10.68, 4.82, 13.65]]}, "run_times": ["search for forms and paths on the learned potential PET-MAD, 34 runs (95 to 319 atoms): 2 to 4,654 s each on 8 vCPUs (AMD EPYC, AMD EPYC 9755, Intel Xeon).", "search for forms and paths on the learned potential PET-MAD, 4 runs (317 to 319 atoms): 4 to 21,468 s each on 16 vCPUs (AMD EPYC, AMD EPYC 9755).", "force constants on the learned potential PET-MAD, from which DFT's optimiser starts, 22 runs (317 to 319 atoms): 126 to 741 s each on 8 vCPUs (AMD EPYC, AMD EPYC 9755, Intel Xeon).", "r²SCAN relaxations of forms, paths and saddles in our DFT code, 30 runs (317 to 319 atoms): 15 to 262 s each on one H100.", "r²SCAN single point, with a search for lower electronic states, in our DFT code, 14 runs (317 to 319 atoms): 101 to 120 s each on one H100.", "PBEsol stresses of the perfect crystal, for its lattice, in our DFT code (2 atoms): 13 s on 16 vCPUs (AMD EPYC).", "PBEsol single point, with a search for lower electronic states, in our DFT code, 5 runs (317 to 319 atoms): 54 to 66 s each on one H100.", "RPBE stresses of the perfect crystal, for its lattice, in our DFT code (2 atoms): 13 s on 16 vCPUs (AMD EPYC).", "RPBE single point, with a search for lower electronic states, in our DFT code, 5 runs (317 to 319 atoms): 56 to 69 s each on one H100.", "r²SCAN single point, with a search for lower electronic states, in our DFT code (318 atoms): 100 s on one H200.", "PBEsol single point, with a search for lower electronic states, in our DFT code (318 atoms): 60 s on one H200.", "RPBE single point, with a search for lower electronic states, in our DFT code (318 atoms): 60 s on one H200.", "r²SCAN relaxations of forms, paths and saddles in our DFT code, 12 runs (95 to 96 atoms): 155 to 854 s each on 8 vCPUs (AMD EPYC 9755).", "r²SCAN single point, with a search for lower electronic states, in our DFT code, 7 runs (95 to 96 atoms): 584 to 1,458 s each on 8 vCPUs (AMD EPYC, AMD EPYC 9755, Intel Xeon 6975P-C).", "PBEsol single point, with a search for lower electronic states, in our DFT code, 5 runs (95 to 96 atoms): 327 to 696 s each on 8 vCPUs (AMD EPYC, AMD EPYC 9755).", "RPBE single point, with a search for lower electronic states, in our DFT code, 5 runs (95 to 96 atoms): 338 to 792 s each on 8 vCPUs (AMD EPYC, AMD EPYC 9755)."]}